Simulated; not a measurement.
{"formula": "Sr3InRhO6", "space_group": "R-3c", "property": "quasiparticle band gap", "method": {"name": "G₀W₀ from r²SCAN with the DFT code's correction for the incomplete basis, without phonons or spin–orbit coupling, but for the values that name the coupling", "program": "The DFT code, with the basis correction from", "known_error": "In our tests on 13 compounds of Ru, Pd, Os, Ir or Pt, G₀W₀ from r²SCAN with the basis correction and the self-energy's diagonal alone missed 8 measured band gaps by 0.1 eV on average (by 13% in the median) and by 0.3 at worst, and was too wide in 5 and too narrow in 3. It lay from 0.12 eV below to 0.54 eV above the 5 measured optical gaps, which excitons can lower, and differed from them by 10% in the median. Spin–orbit coupling was included in those tests. No compound of Rh was in those tests. No compound in those tests contains O, or has a measured gap over 2 eV, so the error may be larger here."}, "notes": ["For the gap with spin–orbit coupling, each band edge is moved as the coupling moves it in r²SCAN.", "Excitons absorb light below this gap: by some tens of meV in a covalent semiconductor, by up to several tenths of an eV in an oxide, and by 1 to 4 eV where molecular ions or separate groups, such as NO₂⁻ or VO₄³⁻, hold them.", "Coordinates of k are in the reciprocal axes of the conventional cell."], "structure": {"cell": {"a": 9.631, "c": 11.425}, "sites": [["Sr", "18e", 0.3694, 0, 0.25], ["In", "6a", 0, 0, 0.25], ["Rh", "6b", 0, 0, 0], ["O", "36f", 0.0206, 0.1748, 0.385]], "relaxed_in": "r²SCAN", "starting_structure": "a calculated one from the Materials Project"}, "values": {"band_gap_eV": 3.51, "gap_type": "indirect", "valence_top_at": "zone-boundary point k = (0.5, 0.5, 0)", "conduction_bottom_at": "Γ", "least_direct_gap_eV": 3.62, "least_direct_gap_at": "Γ", "numerical_error_eV": 0.25, "quasiparticle_weight_at_valence_top": 0.75, "quasiparticle_weight_at_conduction_bottom": 0.82, "gap_between_the_same_states_in_r²SCAN_eV": 2.16, "gap_between_the_same_states_with_bare_exchange_eV": 11.1, "band_gap_with_spin_orbit_eV": 3.48, "least_direct_gap_with_spin_orbit_eV": 3.55}, "ground_state": {"method": "r²SCAN", "program": "dft", "energy_above_hull_meV_per_atom": 0, "band_gap_eV": 2.16, "magnetic_order": "none"}, "notes_on_the_results": {"notes": ["On 16 k-points, with the screening and the empty bands cut off at 100 eV, G₀W₀'s gap is an unconverged 2.91 eV between the final edge states. Extrapolating the mesh, from 8 and 16 points, changes that by 0.00 eV. The DFT code's own correction for the incomplete basis, taken from two further runs on that finer mesh, one without it and one with it and with the program's own choice of bands and screening cutoff, changes it by +0.59 eV. The numerical error is about ±0.25 eV, mostly from the basis. The basis's share of that error isn't measured for this crystal, but is taken as 40% of the correction, and at least 0.25 eV.", "The compact d levels of Rh converge very slowly with the basis in GW, so where they form a band edge, the gap rests on the DFT code's correction for that basis, and may be off by a few tenths of an eV. Its accuracy isn't established for Rh, where the error may be larger.", "As is usual, this G₀W₀ takes only the self-energy's diagonal, and linearises the quasiparticle equation. The weights Z are from the runs without the basis correction.", "The DFT code gives the quasiparticle levels and their correction for the basis, and our own scripts extrapolate them in k-points and interpolate them onto a denser mesh of k-points."]}, "run_times": {"this_property": ["G₀W₀@r²SCAN quasiparticle energies with their ground state (22 atoms, 2×2×2 k-mesh, 791 bands, 100 eV screening cutoff): 21 s on 4 vCPUs (AMD EPYC).", "G₀W₀@r²SCAN quasiparticle energies with their ground state (22 atoms, 16 k-points, 791 bands, 100 eV screening cutoff): 17 s on 16 vCPUs (AMD EPYC).", "r²SCAN single point with band energies (22 atoms, 32 k-points, bands at 1 k-point): 7 s on 4 vCPUs (AMD EPYC).", "G₀W₀@r²SCAN quasiparticle energies without the basis correction, with their ground state (22 atoms, 16 k-points, 791 bands, 100 eV screening cutoff): 93 s on 4 vCPUs (Intel Xeon).", "G₀W₀@r²SCAN quasiparticle energies with the basis correction, with their ground state (22 atoms, 16 k-points, 510 bands, 101 eV screening cutoff): 80 s on 4 vCPUs (Intel Xeon).", "r²SCAN+SOC single point with band energies (22 atoms, 32 k-points, with a search for the band edges over many further k-points): 17 s on 16 vCPUs (AMD EPYC).", "Together these used 22 vCPU-minutes."]}}